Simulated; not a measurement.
{"formula": "Li2CoRh2O6", "space_group": "C2/m", "property": "effective masses", "method": {"name": "r²SCAN+U without spin–orbit coupling or phonons, as the bare bands' conductivity masses, averaged over each edge's carriers at 300 K", "program": "The DFT code and BoltzTraP2 26.3.1"}, "notes": ["A carrier's mass is the harmonic mean over directions.", "The distance to the next band is the least at one k-point, among the states within 0.1 eV of the edge.", "The moments are held in their order, which a real crystal may have lost at 300 K. Another order, even of nearly the same energy, can halve or double a heavy mass.", "Values are capped at 50 mₑ. A heavier mass is only rough, and the interpolation's noise can make it far too light.", "These masses can depend strongly on the U, and with the same U two codes differed by a quarter in one of our tests. Real carriers in such a crystal may hop as small polarons, which are left out.", "The remaining notes are on the crystal's structure and ground state.", "r²SCAN+U can choose the wrong magnetic order, or give one to a crystal that really has none."], "caution": "Some of these results are doubtful; see the notes after them.", "structure": {"cell": {"a": 5.207, "b": 8.558, "c": 5.079, "beta": 108.67}, "sites": [["Li", "4g", 0, 0.1659, 0], ["Co", "2c", 0, 0, 0.5], ["Rh", "4h", 0, 0.342, 0.5], ["O", "4i", 0.2266, 0, 0.2715], ["O", "8j", 0.2257, 0.1662, 0.7114]], "relaxed_in": "r²SCAN+U (U = 2.3 eV on Co)", "starting_structure": "a calculated one from the Alexandria database"}, "values": {"electron_mass_mₑ": 7.6, "electron_masses_by_direction_mₑ": {"along b": 2.6, "along a": "over 50", "normal to the ab plane": "over 50"}, "electron_density_of_states_mass_mₑ": 17, "effective_density_of_conduction_states_at_300_K_per_cm3": 1.8e+21, "distance_to_the_next_conduction_band_of_its_spin_eV": 1.29, "hole_mass_mₑ": 4.8, "hole_masses_by_direction_mₑ": {"at 5° from a": 2.7, "along b": 5.7, "at 5° from the normal to the ab plane": 15}, "hole_density_of_states_mass_mₑ": 7.3, "effective_density_of_valence_states_at_300_K_per_cm3": 5e+20, "distance_to_the_next_valence_band_of_its_spin_eV": 0.05}, "ground_state": {"method": "r²SCAN+U", "program": "dft", "energy_above_hull_meV_per_atom": 49, "magnetic_order": "antiferromagnetic", "kind_of_order_is_decided_in_this_method": false}, "notes_on_the_results": {"notes": ["Electrons: 2.61 mₑ along b, 82 along a and 1600 normal to the ab plane, with a harmonic mean of 7.57. Their density-of-states mass, with all bands and valleys, is 17.3 mₑ. At the edge's own wavevector, the next band of its spin lies 1.54 eV higher. Among the states within 0.1 eV of the edge, that vertical distance falls to about 1.29 eV.", "The gap of these bands, 0.59 eV, is well under HSE06's, 1.66, but HSE06 can overstate the gaps of such compounds, so either may be the nearer.", "The real crystal may be a metal, without these band edges.", "The magnetic cell is twice as large as the crystal's primitive cell. That folds the bands, so the next band can be the same one, brought from another wavevector.", "The remaining notes are on the crystal's structure and ground state.", "The magnetic order is undecided, since the lowest states are too close to rank with confidence.", "The gap depends on the order: in r²SCAN+U and on the same k-points, another state, with a net moment of 1.0 μB per formula unit, has a gap that is 0.09 eV narrower.", "The crystal has moments on Rh, which has no U, and in our tests on such compounds the gap in r²SCAN+U was typically a third of HSE06's.", "The ground state leaves out spin–orbit coupling, which is strong on Rh, and can change or remove the moments, and with them the order and any gap."], "on_the_method": {"known_error": "We have no test on magnets or on bands as narrow as its electrons' and holes', whose masses depend strongly on the functional and the U, and whose real carriers often hop as small polarons."}}, "run_times": {"this_property": ["r²SCAN+U single point with band energies, 5 runs (22 atoms, 196 k-points, spin-polarised): from 24 s (bands at 1 k-point) to 87 s (bands at 320 k-points) on 16 vCPUs (Intel Xeon), summing to 5.1 min.", "BoltzTraP2, band interpolation and Boltzmann transport (22 atoms, 10 bands, 323 irreducible k-points): 7 s on 4 vCPUs (AMD EPYC).", "Together these used 82 vCPU-minutes."]}}